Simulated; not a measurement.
{"formula": "HfNbN", "space_group": "P4/nmm", "property": "Bader charges", "method": {"name": "r²SCAN, with Bader's analysis of the density", "program": "our DFT code", "known_error": "In our tests on over 100 crystals, our DFT code's and VASP's mean charges of an element differed by 0.01 e in the median, and by about 0.3 e at most, in perchlorates, where our DFT code's match a calculation with all the electrons."}, "notes": ["A Bader charge is not an oxidation state: in a salt it's usually smaller, and in an alloy it also counts how the atoms share the space.", "Our own script averages the atoms' charges, and gives any maximum of the density on a bond between two like atoms of a non-metal or metalloid to those atoms.", "Electrons between the atoms, as in an electride, count as an atom's unless the density has a maximum there.", "The values leave out spin–orbit coupling."], "values": {"mean_charges_e": {"Hf": 1.9, "Nb": 0.04, "N": -1.94}, "mean_basin_volumes_Å3": {"Hf": 12.3, "Nb": 17.6, "N": 12.2}}, "structure": {"origin_choice": 2, "cell": {"a": 3.285, "c": 7.812}, "sites": [["Hf", "2c", 0.25, 0.25, 0.149], ["Nb", "2c", 0.25, 0.25, 0.5852], ["N", "2c", 0.25, 0.25, 0.8688]], "relaxed_in": "r²SCAN", "starting_structure": "a calculated one from the Alexandria database"}, "ground_state": {"method": "r²SCAN", "program": "our DFT code", "energy_above_hull_meV_per_atom": 45, "magnetic_order": "none"}, "run_times": {"this_property": ["Our DFT code, r²SCAN single point with Bader charges (6 atoms, 1,024 k-points): 38 s on 4 vCPUs (Intel Xeon)."]}}